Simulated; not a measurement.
{"formula": "La2(HPO3)3·2H2O", "space_group": "P-1", "property": "electric field gradients and quadrupole couplings", "method": {"name": "r²SCAN", "program": "dft", "known_error": "In our tests on 74 crystals, 83 quadrupole couplings of various elements lay typically 10% from the measured ones, and within 25% four times in five, though small ones can be far off."}, "notes": ["The gradients are for atoms at rest. Vzz is the tensor's principal value of largest size. A coupling is the size of eQVzz/h, for the isotope's tabulated quadrupole moment Q (Stone, IAEA, INDC(NDS)-0833, 2021). A site's number counts its element's sites in the structure's order.", "Our tests had no ²H. Where water or a CH₃, NH₃ or NH₄ group turns, a measured coupling is an average, and can be far smaller.", "The remaining notes are on the crystal's structure and ground state.", "The gap in r²SCAN is typically 20 to 30% too narrow, by our tests."], "caution": "Some of these results are doubtful; see the notes after them.", "values": {"sites": {"La1": {"Vzz_1e21_V_per_m2": 5.54, "asymmetry": 0.33, "Vzz_axis": "at 80° to its shortest bond (to O)", "isotope": "139La", "quadrupole_coupling_size_MHz": 27.6, "highest_NQR_line_MHz": 5.84}, "La2": {"Vzz_1e21_V_per_m2": -8.28, "asymmetry": 0.51, "Vzz_axis": "at 21° to its shortest bond (to O)", "isotope": "139La", "quadrupole_coupling_size_MHz": 41.2, "highest_NQR_line_MHz": 8.6}, "H1": {"Vzz_1e21_V_per_m2": 3.45, "asymmetry": 0.12, "isotope": "2H", "quadrupole_coupling_size_MHz": 0.238, "highest_NQR_line_MHz": 0.186}, "H2": {"Vzz_1e21_V_per_m2": 4.14, "asymmetry": 0.11, "isotope": "2H", "quadrupole_coupling_size_MHz": 0.286, "highest_NQR_line_MHz": 0.222}, "H3": {"Vzz_1e21_V_per_m2": 3.15, "asymmetry": 0.18, "isotope": "2H", "quadrupole_coupling_size_MHz": 0.218, "highest_NQR_line_MHz": 0.173}, "H4": {"Vzz_1e21_V_per_m2": 4.28, "asymmetry": 0.09, "isotope": "2H", "quadrupole_coupling_size_MHz": 0.296, "highest_NQR_line_MHz": 0.229}, "H5": {"Vzz_1e21_V_per_m2": 1.71, "asymmetry": 0.0, "isotope": "2H", "quadrupole_coupling_size_MHz": 0.118, "highest_NQR_line_MHz": 0.088}, "H6": {"Vzz_1e21_V_per_m2": 1.69, "asymmetry": 0.01, "isotope": "2H", "quadrupole_coupling_size_MHz": 0.117, "highest_NQR_line_MHz": 0.088}, "H7": {"Vzz_1e21_V_per_m2": 1.71, "asymmetry": 0.0, "isotope": "2H", "quadrupole_coupling_size_MHz": 0.118, "highest_NQR_line_MHz": 0.089}, "P1": {"Vzz_1e21_V_per_m2": -2.36, "asymmetry": 0.96}, "P2": {"Vzz_1e21_V_per_m2": 2.23, "asymmetry": 0.9}, "P3": {"Vzz_1e21_V_per_m2": 1.76, "asymmetry": 0.48}, "O1": {"Vzz_1e21_V_per_m2": 7.51, "asymmetry": 0.08, "isotope": "17O", "quadrupole_coupling_size_MHz": 4.65, "highest_NQR_line_MHz": 1.39}, "O2": {"Vzz_1e21_V_per_m2": 6.75, "asymmetry": 0.16, "isotope": "17O", "quadrupole_coupling_size_MHz": 4.18, "highest_NQR_line_MHz": 1.25}, "O3": {"Vzz_1e21_V_per_m2": -14.4, "asymmetry": 0.79, "isotope": "17O", "quadrupole_coupling_size_MHz": 8.9, "highest_NQR_line_MHz": 2.44}, "O4": {"Vzz_1e21_V_per_m2": -14.5, "asymmetry": 0.75, "isotope": "17O", "quadrupole_coupling_size_MHz": 8.97, "highest_NQR_line_MHz": 2.47}, "O5": {"Vzz_1e21_V_per_m2": 7.55, "asymmetry": 0.39, "isotope": "17O", "quadrupole_coupling_size_MHz": 4.67, "highest_NQR_line_MHz": 1.36}, "O6": {"Vzz_1e21_V_per_m2": 7.47, "asymmetry": 0.12, "isotope": "17O", "quadrupole_coupling_size_MHz": 4.62, "highest_NQR_line_MHz": 1.38}, "O7": {"Vzz_1e21_V_per_m2": 7.65, "asymmetry": 0.2, "isotope": "17O", "quadrupole_coupling_size_MHz": 4.74, "highest_NQR_line_MHz": 1.41}, "O8": {"Vzz_1e21_V_per_m2": 7.82, "asymmetry": 0.14, "isotope": "17O", "quadrupole_coupling_size_MHz": 4.84, "highest_NQR_line_MHz": 1.45}, "O9": {"Vzz_1e21_V_per_m2": 7.75, "asymmetry": 0.23, "isotope": "17O", "quadrupole_coupling_size_MHz": 4.8, "highest_NQR_line_MHz": 1.43}, "O10": {"Vzz_1e21_V_per_m2": 7.77, "asymmetry": 0.15, "isotope": "17O", "quadrupole_coupling_size_MHz": 4.81, "highest_NQR_line_MHz": 1.44}, "O11": {"Vzz_1e21_V_per_m2": 7.62, "asymmetry": 0.29, "isotope": "17O", "quadrupole_coupling_size_MHz": 4.72, "highest_NQR_line_MHz": 1.39}}}, "structure": {"cell": {"a": 8.2, "b": 8.379, "c": 9.477, "alpha": 62.4, "beta": 68.06, "gamma": 75.33}, "sites": [["La", "2i", 0.0978, 0.0704, 0.1384], ["La", "2i", 0.3098, 0.7227, 0.5094], ["H", "2i", -0.026, 0.4762, 0.8701], ["H", "2i", 0.0671, 0.3905, 0.6113], ["H", "2i", 0.2608, 0.3277, 0.6034], ["H", "2i", 0.1714, 0.6117, 0.964], ["H", "2i", 0.2423, 0.3417, 0.3397], ["H", "2i", 0.4246, 0.5806, 0.1072], ["H", "2i", 0.4587, 0.8757, 0.8391], ["P", "2i", 0.1238, 0.2159, 0.3949], ["P", "2i", 0.3302, 0.9727, 0.7583], ["P", "2i", 0.5069, 0.3259, 0.8399], ["O", "2i", -0.0089, 0.8112, 0.4279], ["O", "2i", -0.0042, 0.7051, 0.7204], ["O", "2i", 0.0646, 0.6402, 0.0406], ["O", "2i", 0.1737, 0.4348, 0.5946], ["O", "2i", 0.1669, 0.0238, 0.884], ["O", "2i", 0.2273, 0.0472, 0.372], ["O", "2i", 0.2722, 0.8461, 0.7142], ["O", "2i", 0.3355, 0.2609, 0.9726], ["O", "2i", 0.3493, 0.8226, 0.1909], ["O", "2i", 0.4087, 0.1412, 0.6109], ["O", "2i", 0.4817, 0.4597, 0.6694]], "relaxed_in": "r²SCAN", "starting_structure": "a calculated one from the Materials Project"}, "ground_state": {"method": "r²SCAN", "program": "dft", "energy_above_hull_meV_per_atom": 31, "magnetic_order": "none"}, "notes_on_the_results": {"notes": ["Where the asymmetry is near 1, Vzz's sign and axis say little."]}, "run_times": {"this_property": ["r²SCAN single point with electric field gradients (46 atoms, 80 k-points): 24 s on 16 vCPUs (AMD EPYC)."]}}